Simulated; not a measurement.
{"formula": "La5BiTe4", "space_group": "I4/mmm", "property": "phonon-limited electrical resistivity", "method": {"name": "Harmonic phonons and their coupling to the electrons by linear response in r²SCAN, without spin–orbit coupling, and then the Boltzmann equation, whose result our own script scales to the converged plasma energy", "program": "dft", "known_error": "In our tests it gave 0.35 to 1.6 times the measured resistivities of 37 compounds, and typically 0.85 times."}, "notes": ["The mesh of phonons stands for a supercell 14 Å wide. The electrons' smearing of 0.4 eV, with which the phonons were calculated, can hide a weak charge-density wave. For the sums over the Fermi surface, the phonons and their coupling were interpolated onto a much denser mesh.", "The resistivity that is given without an axis is the inverse of the conductivity's mean over directions, the mean free path is a mean too, and the plasma energy a root mean square.", "Spin–orbit coupling is left out, which may matter with Bi.", "In our tests on 20 superconductors, λ in r²SCAN was typically 1.5 times the value inferred from experiment."], "caution": "Some of these results are doubtful; see the notes after them.", "structure": {"cell": {"a": 4.59, "c": 32.511}, "sites": [["La", "2a", 0, 0, 0], ["La", "4e", 0, 0, 0.2006], ["La", "4e", 0, 0, 0.3998], ["Bi", "2b", 0, 0, 0.5], ["Te", "4e", 0, 0, 0.1005], ["Te", "4e", 0, 0, 0.3]], "relaxed_in": "r²SCAN+rVV10", "starting_structure": "a calculated one from the Alexandria database"}, "values": {"resistivity_300K_microohm_cm": 31, "resistivity_by_axis_300K_microohm_cm": {"a": 30, "c": 33}, "resistivity_rise_300K_percent_per_K": 0.34, "resistivity_77K_microohm_cm": 6.6, "resistivity_of_8nm_wire_along_best_of_three_axes_300K_microohm_cm": 47, "current_weighted_mean_free_path_300K_nm": 6.1, "drude_lifetime_300K_fs": 9.0, "electronic_thermal_conductivity_by_wiedemann_franz_300K_W_per_m_K": 24, "plasma_energy_eV": 4.2, "plasma_energy_by_axis_eV": {"a": 4.3, "c": 3.9}, "root_mean_square_fermi_speed_1e6_m_per_s": 0.63, "states_of_both_spins_at_fermi_level_per_eV_per_atom": 0.59, "electron_phonon_coupling_lambda": 0.36, "transport_electron_phonon_coupling": 0.46, "phonon_energy_below_which_half_of_the_transport_coupling_lies_meV": 9.2, "phonon_energy_below_which_half_of_the_resistivity_at_77K_lies_meV": 9.0}, "ground_state": {"method": "r²SCAN+rVV10", "program": "dft", "energy_above_hull_meV_per_atom": 3, "magnetic_order": "none"}, "notes_on_the_results": {"notes": ["The values aren't for the structure given, but for the one to which it relaxes again in r²SCAN without dispersion forces, where its volume is 1.5% larger.", "In μΩ cm, the resistivity is 1207 times the transport coupling, λ_tr, over the square of the plasma energy in eV, times 0.99 for how fully 300 K excites the phonons, and times 0.98 for the rest: the current favours the states that scatter least, and the bands change within kT of the Fermi level. The rise with temperature and the value at 77 K are by Ziman's formula, which at 77 K lay 10 to 80% above the full Boltzmann equation in our tests.", "The wire is a square one along a, the best of three directions at right angles, whose walls scatter every electron diffusely. Wires in other directions may differ: in our two tests on cubic metals, they gave up to 7% more in NiAl, and about twice as much in ReO₃.", "The mean free path isn't scaled to the converged plasma energy, and its convergence with the mesh for the Fermi surface wasn't checked. With an eighth of the points on the mesh for the Fermi surface, the resistivity comes out 3% lower, and changes by up to 4% along single directions, and the wire's differs by 2%. The full mesh's density of states is within 3% of the converged one. The phonons' own mesh wasn't refined. The phonons were calculated directly at none of the wavevectors that would double the primitive cell, so an instability there could be missed."]}, "run_times": {"this_property": ["r²SCAN single point, 2 runs (10 atoms): 10 s (25 k-points) and 42 s (256 k-points) on 4 vCPUs (Intel Xeon).", "r²SCAN relaxation (10 atoms, 128 k-points, 5 steps): 14 s on 16 vCPUs (Intel Xeon).", "r²SCAN DFPT electron–phonon coupling with its ground state, Boltzmann resistivity and Eliashberg equations (10 atoms, 72 k-points, 9-point q-mesh, 1,944-point fine k- and q-mesh): 37 min on 60 vCPUs (Intel Xeon).", "Together these used 37 vCPU-hours."]}}